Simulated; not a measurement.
{"formula": "Ca2Rh2As", "space_group": "C2/c", "property": "electric field gradients and quadrupole couplings", "method": {"name": "r²SCAN", "program": "dft", "known_error": "In our tests on 74 crystals, 83 quadrupole couplings of various elements lay typically 10% from the measured ones, and within 25% four times in five, though small ones can be far off."}, "notes": ["The gradients are for atoms at rest. Vzz is the tensor's principal value of largest size. A coupling is the size of eQVzz/h, for the isotope's tabulated quadrupole moment Q (Stone, IAEA, INDC(NDS)-0833, 2021)."], "caution": "Some of these results are doubtful; see the notes after them.", "structure": {"cell": {"a": 9.7, "b": 5.642, "c": 7.59, "beta": 101.94}, "sites": [["Ca", "8f", 0.149, 0.1335, 0.1485], ["Rh", "8f", 0.1263, 0.3649, 0.5029], ["As", "4e", 0, 0.6069, 0.25]], "relaxed_in": "r²SCAN", "starting_structure": "a calculated one from the Open Quantum Materials Database"}, "values": {"sites": {"Ca": {"Vzz_1e21_V_per_m2": 3.72, "asymmetry": 0.85, "isotope": "43Ca", "quadrupole_coupling_size_MHz": 3.67, "highest_NQR_line_MHz": 0.725}, "Rh": {"Vzz_1e21_V_per_m2": -12.1, "asymmetry": 0.51}, "As": {"Vzz_1e21_V_per_m2": -4.6, "asymmetry": 0.32, "Vzz_axis": "at 16° to its shortest bond (to Rh)", "isotope": "75As", "quadrupole_coupling_size_MHz": 34.6, "highest_NQR_line_MHz": 17.6}}}, "ground_state": {"method": "r²SCAN", "program": "dft", "energy_above_hull_meV_per_atom": 56, "magnetic_order": "none"}, "notes_on_the_results": {"notes": ["By Löwdin's projections, As's p orbital along the axis of Vzz holds 1.19 electrons, and the two across it 1.23 each on average. These counts move charge from anions to cations, so they compare only between sites with like neighbours, and to about 0.03 electron. In our tests an imbalance of under 0.2 electron followed the gradient poorly.", "At Ca and Rh, a coarser mesh of k-points may change the gradient by up to a quarter, or by 0.04 × 10²¹ V/m² where it is small.", "Where the asymmetry is near 1, Vzz's sign and axis say little."]}, "run_times": {"this_property": ["r²SCAN single point with electric field gradients, 2 runs (10 atoms): 19 s (1,008 k-points) and 48 s (2,025 k-points) on 16 vCPUs (AMD EPYC).", "r²SCAN single point (10 atoms, 450 k-points): 15 s on 16 vCPUs (AMD EPYC).", "Together these used 22 vCPU-minutes."]}}